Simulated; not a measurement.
{"formula": "BaY2In3", "space_group": "P4/mmm", "property": "plasma frequency and Fermi velocity", "method": {"name": "r²SCAN", "program": "The DFT code and BoltzTraP2 26.3.1", "known_error": "In our tests on 28 metals, its plasma frequencies missed the measured ones by 13% in the median and were mostly too high, most of all in the magnets Fe and FeSn, at 1.7 and 2.6 times the measured."}, "notes": ["BoltzTraP2 interpolated the bands from 728 irreducible k-points. The sums over the Fermi surface are at 300 K, without spin–orbit coupling. The plasma frequency is Drude's, unscreened. All electrons are taken to have one mean free path λ, which isn't calculated. Correlations that make electrons heavier are left out."], "structure": {"cell": {"a": 3.881, "c": 11.956}, "sites": [["Ba", "1a", 0, 0, 0], ["Y", "2g", 0, 0, 0.3479], ["In", "1d", 0.5, 0.5, 0.5], ["In", "2h", 0.5, 0.5, 0.2044]], "relaxed_in": "r²SCAN", "starting_structure": "a calculated one from the Alexandria database"}, "values": {"plasma_frequency_eV": 3.56, "rms_fermi_velocity_1e5_m_per_s": 4.67, "resistivity_times_mean_free_path_1e-16_ohm_m2": 21.2, "lowest_plasma_frequency_eV": 2.13, "highest_plasma_frequency_eV": 4.09, "resistivity_times_mean_free_path_along_best_axis_1e-16_ohm_m2": 16.2, "resistivity_times_mean_free_path_along_worst_axis_1e-16_ohm_m2": 56.6}, "ground_state": {"method": "r²SCAN", "program": "dft", "energy_above_hull_meV_per_atom": 31, "magnetic_order": "none"}, "notes_on_the_results": {"notes": ["The plasma frequency is 4.09 eV in the ab plane and 2.13 along c, with a root mean square of 3.56. On their own k-mesh, these sums have 0.67 states per eV and atom at the Fermi level.", "The resistivity times λ is 16.2 × 10⁻¹⁶ Ω m² in the ab plane and 56.6 along c, with a harmonic mean of 21.2."]}, "run_times": {"this_property": ["r²SCAN single point with band energies, 2 runs (6 atoms, 256 k-points): 13 s (bands at 56 k-points) and 13 s (bands at 126 k-points) on 4 vCPUs (AMD EPYC).", "r²SCAN single point with band energies, 5 runs (6 atoms, 256 k-points): from 10 s (bands at 300 k-points) to 16 s (bands at 728 k-points) on 16 vCPUs (AMD EPYC), summing to 59 s.", "BoltzTraP2, band interpolation and Boltzmann transport, 4 runs (6 atoms, 7 bands): from 5 s (56 irreducible k-points) to 11 s (728 irreducible k-points) on 4 vCPUs (AMD EPYC), summing to 28 s.", "Together these used 19 vCPU-minutes."]}}